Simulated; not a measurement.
{"material": "amorphous Si₃N₄", "defect": "interstitial Fe", "method": "These results are calculated by density functional theory, in the hybrid HSE06 unless a key names another functional. The film is modelled by 6 periodic cells, with no surface, which were chosen from 32 for a low energy, a wide gap and few dangling bonds. First learned NEP potentials quenched them from the melt at about 20 K/ps and a chosen density, with springs against gas molecules, and the learned PET-MAD-S 1.6 annealed those. r²SCAN then aged each by keeping whichever of over 100 local disturbances lowered it, and r²SCAN+rVV10 relaxed it to zero stress. Plain r²SCAN then relaxed its atoms once more. Each site is a random hollow of a cell. The film only relaxes about the defect, and isn't melted or annealed with it, so an impurity that was there during growth may be bonded otherwise. The search can move the defect by a bond or more, and to another place at each charge. Our plane-wave PAW DFT code relaxed each charge at fixed volume and spin, first in r²SCAN (500 eV) from distorted starts and from the neighbouring charges' structures, and then in HSE06 (450 eV) from the best of those, at Γ. Spin–orbit coupling and zero-point motion are left out. Charged cells have Kumagai and Oba's correction, and vertical levels that of Gake et al., both in our own code, with the film's dielectric constants from perturbation theory in r²SCAN, at Γ in one to three of its cells.", "known_error": "In our tests, mostly on vacancies, H and main-group guests in oxides and nitrides, a site's thermodynamic level in HSE06 moved by 0.05 eV in VASP at the same structures (root mean square), by 0.2 in a cell four times as large, and by 0.2 with 60% more starts, which moved a mean of six sites by 0.1. Most hardly moved, and a few by 1 eV or more. Those starts moved HSE06's vertical levels by 0.4 eV, and formation energies in both HSE06 and r²SCAN by 0.2, apart from two sites in Si₃N₄. Where we compared them, HSE06's gaps of such cells lay from about 1.5 eV under measured ones (SiO₂ and AlN) to about 1 over (Nb₂O₅), so whether a level near an edge is in a real film's gap isn't settled.", "check_against_measurements": "We found no measured level of an identified defect in an amorphous nitride. In HSE06, eleven vertical levels in amorphous oxides were 0.9 eV from measured absorption, photoemission and detrapping energies (root mean square), which misses our bar of 0.6, though an absorption also has the attraction that these leave out. The error in a change was 1.2 eV, against 2.1 for predicting none. HSE06's thermodynamic levels in two silicate glasses failed against redox potentials in melts: under 80% of pairs were in order, and changes were worse than predicting none. A melt compensates each charge and these cells don't, and the errors follow the defect's charge, by about 1 eV for each unit.", "definitions": "A level is the Fermi level at which two relaxed charges are equal in energy, whatever barrier lies between them. A vertical level keeps the atoms of its first charge, and has no attraction between electron and hole. Each method's edges are its own highest filled and lowest empty levels of the same cell with nothing added. They can be tail states, and they and the film's own traps can lie on the miscoordinated atoms that a fast quench leaves. U is the level at which a charge gains an electron less that at which it loses one. It is given only at sites where every carrier is on or beside the defect, and the spin on the Fe changes in both steps with no bond between anions made or broken, so its mean needn't be the difference of the mean levels. A carrier counts as spread if under about half of it lies in a sphere of 15 atoms' volume. So small a cell can't hold a shallow, hydrogen-like state. A state with no unpaired electron is spin-restricted. Each method has its own state of each charge, which is the lowest that it found, except that one with a spread carrier has to be 0.7 eV lower to count, and one with a carrier trapped elsewhere 0.5 eV. Charges that weren't tried can be lower, as the film itself can trap further carriers. A bond is any contact within 0.45 Å of the covalent radii's sum that no third atom bridges at over 80°. Formation energies have the Fermi level at the method's own valence edge, and exchange atoms with bcc Fe. They leave out what the glass itself gained, where undoing the defect shows a gain. If the Fe held all the change, its formal valence would be the charge.", "charges_tried": ["+3", "+2", "+1", "0"], "charges_left_out_as_too_large_for_the_cell": ["+4"], "sites": 6, "levels": [{"charges": "+3/+2", "above_valence_edge_in_hse06_ev": {"mean": -0.53, "standard_deviation": 0.31, "sites": 6}, "below_conduction_edge_in_hse06_ev": {"mean": 4.74, "standard_deviation": 0.26, "sites": 6}, "above_valence_edge_by_site_in_hse06_ev": [-0.34, -0.38, -0.12, -0.95, -0.56, -0.82], "above_valence_edge_where_all_carriers_are_on_or_beside_the_defect_in_hse06_ev": {"mean": -0.68, "standard_deviation": 0.26, "sites": 4}, "above_valence_edge_in_r2scan_ev": {"mean": -0.86, "standard_deviation": 0.19, "sites": 6}, "notes_on_hse06": ["At all 6 sites it lies below the valence edge, so charge +3 is at best metastable.", "At 2 of the 6 sites a carrier lies mainly on the film's atoms beyond the defect's first neighbours at charge +3, in a trap that the film has anyway or that the defect made."]}, {"charges": "+2/+1", "above_valence_edge_in_hse06_ev": {"mean": 1.8, "standard_deviation": 0.27, "sites": 6}, "below_conduction_edge_in_hse06_ev": {"mean": 2.41, "standard_deviation": 0.3, "sites": 6}, "above_valence_edge_by_site_in_hse06_ev": [2.0, 1.95, 1.95, 1.37, 1.55, 2.0], "above_valence_edge_in_r2scan_ev": {"mean": 0.94, "standard_deviation": 0.24, "sites": 6}}, {"charges": "+1/0", "above_valence_edge_in_hse06_ev": {"mean": 2.71, "standard_deviation": 0.14, "sites": 6}, "below_conduction_edge_in_hse06_ev": {"mean": 1.5, "standard_deviation": 0.3, "sites": 6}, "above_valence_edge_by_site_in_hse06_ev": [2.51, 2.67, 2.93, 2.65, 2.74, 2.74], "above_valence_edge_in_r2scan_ev": {"mean": 1.9, "standard_deviation": 0.14, "sites": 6}}], "vertical_levels": [{"from_charge": "+3", "to_charge": "+2", "above_valence_edge_in_hse06_ev": {"mean": 0.16, "standard_deviation": 0.26, "sites": 4}, "below_conduction_edge_in_hse06_ev": {"mean": 4.0, "standard_deviation": 0.06, "sites": 4}, "above_valence_edge_by_site_in_hse06_ev": [null, 0.54, null, 0.06, 0.1, -0.06], "notes_on_hse06": ["At 2 of the 6 sites there is no value, as a carrier lay away from the defect, the orbital nearest the gap wasn't the defect's, the changed state wasn't found on it, or a calculation failed. The mean leaves such sites out.", "At 1 of the 6 sites it lies within the valence band."]}, {"from_charge": "+2", "to_charge": "+1", "above_valence_edge_in_hse06_ev": {"mean": 2.68, "standard_deviation": 0.25, "sites": 6}, "below_conduction_edge_in_hse06_ev": {"mean": 1.53, "standard_deviation": 0.35, "sites": 6}, "above_valence_edge_by_site_in_hse06_ev": [2.62, 2.77, 2.71, 2.22, 2.83, 2.9]}, {"from_charge": "+1", "to_charge": "+2", "above_valence_edge_in_hse06_ev": {"mean": 0.6, "standard_deviation": 0.19, "sites": 6}, "below_conduction_edge_in_hse06_ev": {"mean": 3.61, "standard_deviation": 0.34, "sites": 6}, "above_valence_edge_by_site_in_hse06_ev": [0.54, 0.57, 0.58, 0.3, 0.77, 0.84]}, {"from_charge": "+1", "to_charge": "0", "above_valence_edge_in_hse06_ev": {"mean": 3.81, "standard_deviation": 0.16, "sites": 2}, "below_conduction_edge_in_hse06_ev": {"mean": 0.64, "standard_deviation": 0.19, "sites": 2}, "above_valence_edge_by_site_in_hse06_ev": [3.93, 3.7, null, null, null, null], "notes_on_hse06": ["At 4 of the 6 sites there is no value, as a carrier lay away from the defect, the orbital nearest the gap wasn't the defect's, the changed state wasn't found on it, or a calculation failed. The mean leaves such sites out."]}, {"from_charge": "0", "to_charge": "+1", "above_valence_edge_in_hse06_ev": {"mean": 1.62, "standard_deviation": 0.27, "sites": 6}, "below_conduction_edge_in_hse06_ev": {"mean": 2.58, "standard_deviation": 0.41, "sites": 6}, "above_valence_edge_by_site_in_hse06_ev": [1.27, 1.44, 2.06, 1.74, 1.71, 1.53]}], "u_by_charge_in_hse06_ev": {"+2": {"mean": 2.4, "standard_deviation": 0.31, "sites": 4}, "+1": {"mean": 0.9, "standard_deviation": 0.3, "sites": 6}}, "states_in_hse06": [{"charge": "+3", "sites_by_where_its_carriers_lie": {"on or beside the defect": 4, "some trapped elsewhere in the film": 2}, "sites_where_it_is_the_lowest_of_the_charges_tried_somewhere_in_the_gap": 0, "sites_by_unpaired_electrons": {"3": 4, "5": 2}, "sites_by_element_with_most_spin": {"Fe": 6}, "the_guests_spin_and_bonds_are_of": "the 4 of these sites with no carrier elsewhere", "spin_on_the_added_Fe_where_the_state_has_unpaired_electrons": {"mean": 3.56, "standard_deviation": 0.6, "sites": 4}, "bonds_of_the_added_Fe": {"N": {"mean_number": 4.2, "mean_length_angstrom": 2.08}}, "formation_energy_in_r2scan_ev": {"mean": 0.76, "standard_deviation": 0.3, "sites": 6}}, {"charge": "+2", "sites_by_where_its_carriers_lie": {"on or beside the defect": 6}, "sites_where_it_is_the_lowest_of_the_charges_tried_somewhere_in_the_gap": 6, "sites_by_unpaired_electrons": {"4": 6}, "sites_by_element_with_most_spin": {"Fe": 6}, "spin_on_the_added_Fe_where_the_state_has_unpaired_electrons": {"mean": 3.65, "standard_deviation": 0.04, "sites": 6}, "bonds_of_the_added_Fe": {"N": {"mean_number": 4.3, "mean_length_angstrom": 2.16}}, "formation_energy_in_r2scan_ev": {"mean": -0.1, "standard_deviation": 0.22, "sites": 6}}, {"charge": "+1", "sites_by_where_its_carriers_lie": {"on or beside the defect": 6}, "sites_where_it_is_the_lowest_of_the_charges_tried_somewhere_in_the_gap": 6, "sites_by_unpaired_electrons": {"3": 6}, "sites_by_element_with_most_spin": {"Fe": 6}, "spin_on_the_added_Fe_where_the_state_has_unpaired_electrons": {"mean": 3.02, "standard_deviation": 0.06, "sites": 6}, "bonds_of_the_added_Fe": {"N": {"mean_number": 4.0, "mean_length_angstrom": 2.22}, "Si": {"mean_number": 0.3, "mean_length_angstrom": 2.32}}, "formation_energy_in_r2scan_ev": {"mean": 0.84, "standard_deviation": 0.18, "sites": 6}}, {"charge": "0", "sites_by_where_its_carriers_lie": {"on or beside the defect": 6}, "sites_where_it_is_the_lowest_of_the_charges_tried_somewhere_in_the_gap": 6, "sites_by_unpaired_electrons": {"2": 4, "4": 2}, "sites_by_element_with_most_spin": {"Fe": 6}, "spin_on_the_added_Fe_where_the_state_has_unpaired_electrons": {"mean": 2.81, "standard_deviation": 0.59, "sites": 6}, "bonds_of_the_added_Fe": {"N": {"mean_number": 2.7, "mean_length_angstrom": 2.07}, "Si": {"mean_number": 1.3, "mean_length_angstrom": 2.34}}, "formation_energy_in_r2scan_ev": {"mean": 2.74, "standard_deviation": 0.18, "sites": 6}}], "film": {"cells": 6, "atoms_in_a_cell": {"N": 64, "Si": 48}, "atoms_of_all_its_cells_by_number_of_bonds_in_r2scan": {"N": {"2": 9, "3": 355, "4": 20}, "Si": {"4": 277, "5": 11}}, "density_in_r2scan_rvv10_g_per_cm3": 3.07, "static_dielectric_constant_in_r2scan": 8.51, "electronic_dielectric_constant_in_r2scan": 4.21, "gap_in_hse06_ev": 4.21, "gap_in_r2scan_ev": 3.29, "cells_found_to_trap_one_hole_stably_with_nothing_added_in_hse06": "6 of 6", "level_of_that_hole_above_valence_edge_in_hse06_ev": {"mean": 0.37, "standard_deviation": 0.08, "sites": 6}, "cells_found_to_trap_one_electron_stably_with_nothing_added_in_hse06": "6 of 6", "level_of_that_electron_above_valence_edge_in_hse06_ev": {"mean": 3.05, "standard_deviation": 0.23, "sites": 6}}, "run_times": ["a batch of r²SCAN relaxations in our DFT code, 124 runs (112 to 113 atoms): 10 to 610 s each on 16 vCPUs (AMD EPYC, Intel Xeon).", "a batch of HSE06 relaxations in our DFT code, 41 runs (112 to 113 atoms): 22 to 622 s each on 16 vCPUs (AMD EPYC).", "a batch of HSE06 single points in our DFT code, 6 runs (113 atoms): 216 to 360 s each on 16 vCPUs (AMD EPYC)."]}